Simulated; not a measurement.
{"formula": "SrCo2B2", "space_group": "I4/mmm", "property": "plasma frequency and Fermi velocity", "method": {"name": "r²SCAN", "program": "The DFT code and BoltzTraP2 26.3.1", "known_error": "In our tests on 28 metals, its plasma frequencies missed the measured ones by 13% in the median and were mostly too high, most of all in the magnets Fe and FeSn, at 1.7 and 2.6 times the measured."}, "notes": ["BoltzTraP2 interpolated the bands from 5061 irreducible k-points. The sums over the Fermi surface are at 300 K, without spin–orbit coupling. The plasma frequency is Drude's, unscreened. All electrons are taken to have one mean free path λ, which isn't calculated. Correlations that make electrons heavier are left out."], "structure": {"cell": {"a": 3.603, "c": 10.498}, "sites": [["Sr", "2a", 0, 0, 0], ["Co", "4d", 0, 0.5, 0.25], ["B", "4e", 0, 0, 0.3213]], "relaxed_in": "r²SCAN", "starting_structure": "a calculated one, made by putting other elements into a structure from the Materials Project or the Crystallography Open Database and relaxing it with the learned potential PET-OMat"}, "values": {"plasma_frequency_eV": 2.6, "rms_fermi_velocity_1e5_m_per_s": 4.11, "resistivity_times_mean_free_path_1e-16_ohm_m2": 31.2, "lowest_plasma_frequency_eV": 2.01, "highest_plasma_frequency_eV": 2.86, "resistivity_times_mean_free_path_along_best_axis_1e-16_ohm_m2": 26.3, "resistivity_times_mean_free_path_along_worst_axis_1e-16_ohm_m2": 49.8}, "ground_state": {"method": "r²SCAN", "program": "dft", "energy_above_hull_meV_per_atom": 0, "magnetic_order": "none"}, "notes_on_the_results": {"notes": ["The plasma frequency is 2.86 eV in the ab plane and 2.01 along c, with a root mean square of 2.60. On their own k-mesh, these sums have 0.21 states per eV and atom at the Fermi level.", "The resistivity times λ is 26.3 × 10⁻¹⁶ Ω m² in the ab plane and 49.8 along c, with a harmonic mean of 31.2."]}, "run_times": {"this_property": ["r²SCAN single point with band energies, 7 runs (5 atoms, 800 k-points): from 8 s (bands at 100 k-points) to 30 s (bands at 625 k-points) on 4 vCPUs (AMD EPYC), summing to 1.9 min.", "r²SCAN single point with band energies, 3 runs (5 atoms, 800 k-points): from 13 s (bands at 2,531 k-points) to 19 s (bands at 2,530 k-points) on 16 vCPUs (AMD EPYC), summing to 50 s.", "BoltzTraP2, band interpolation and Boltzmann transport, 4 runs (5 atoms, 4 bands): from 4 s (100 irreducible k-points) to 19 s (1,724 irreducible k-points) on 4 vCPUs (Intel Xeon), summing to 33 s.", "BoltzTraP2, band interpolation and Boltzmann transport (5 atoms, 4 bands, 5,061 irreducible k-points): 1.9 min on 32 vCPUs (AMD EPYC).", "Together these used 85 vCPU-minutes."]}}